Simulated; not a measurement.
{"title": "FNO breaking the last Si–N back bond of (*N)SiF₃, on amorphous Si₃N₄ with 4.3 F and 4.3 NH per nm² (after 2 HF), at site 1", "sort": "cleavage of the last back bond", "process": "chemical etching, by neutral molecules or atoms in a vacuum, with no ions, light or solvent", "equation": "(*N)SiF₃ + FNO(g) → *N(NO) + SiF₄(g)", "notation": "A star marks an atom that is bound to the rest of the solid, a dot a dangling bond, and (g) one molecule or atom in the gas.", "surface": "amorphous Si₃N₄ with 4.3 F and 4.3 NH per nm². The surface had already been through (*N)₃SiF + HF(g) → (*N)₂SiF₂ + *NH. Then came (*N)₂SiF₂ + HF(g) → (*N)SiF₃ + *NH. Each earlier step gave the lowest such product that a search found, whatever its barrier. The values are those of this slab's site 1 alone, and a glass's other sites can differ widely, even with the same formula.", "molecules": ["FNO, nitrosyl fluoride"], "series": [{"series": "A molecule breaks one of a surface atom's bonds (the proton's relay: none; the surface: amorphous Si₃N₄ with 4.3 F and 4.3 NH per nm²; the site: 1; the bond: to *N (a back bond); the atom's end groups: F₃; the atom's bonds to the solid: 1; the earlier steps: 2 × HF)", "what_changes": "the etchant", "here": "FNO"}, {"series": "A molecule breaks one of a surface atom's bonds (the etchant: FNO; the proton's relay: none; the atom's end groups: F₃; the atom's bonds to the solid: 1; the earlier steps: 2 × HF; the kind of bond: one to the solid)", "what_changes": "the surface and its site", "here": "amorphous Si₃N₄ with 4.3 F and 4.3 NH per nm²; site 1; (*N)SiF₃; bond to *N (a back bond)"}, {"series": "A molecule breaks one of a surface atom's bonds (the etchant: FNO; the proton's relay: none; the surface: amorphous Si₃N₄ with 4.3 F and 4.3 NH per nm²; the site: 1; the atom's end groups at first: F; the kind of bond: one to the solid; the earlier steps' gas: HF)", "what_changes": "the number of earlier steps on that atom", "here": "2, (*N)SiF₃, bond to *N (a back bond)"}], "method": {"slab": "The slab was cut from a glass that learned NEP potentials quenched from the melt, and that r²SCAN+rVV10 relaxed to zero stress. Its lower part is held, and the cut bonds there are capped with H. The learned PET-MAD-S 1.6 annealed both the glass and the slab's top, and r²SCAN+rVV10 then chose among several forms. For this record DFT relaxed all but the 39 held atoms of the slab's 99 (Si₃₁N₄₁H₂₀F₇), in a periodic cell of 10.73 by 10.87 Å at 87° (1.16 nm²) that is 25 Å high. The cell's sides and the held atoms' places were set beforehand, with our DFT code, another plane-wave PAW code.", "dft": "Plane-wave PAW DFT in VASP 6.6.1, with a cutoff of 500 eV, the Γ point alone, Gaussian smearing of 0.01 eV and a dipole correction. Each gas is one molecule in a box, at the same cutoff. The PAW datasets are VASP's F_GW_new, H_GW, N_GW_new, O_GW_new and Si, whose projectors are applied in real space on slabs. Structures were converged on r²SCAN+rVV10's own forces, to 0.03 eV/Å unless a doubt says otherwise, by our optimiser, in which a learned potential only chooses the next point. Each energy is then a single point from a fresh start, with its total moment held at a whole number. Where a closed shell on a slab had orbitals that polarise easily, or a narrow gap, a start with opposed moments was tried too, and a triplet if that won, if the gap was narrow or, in r²SCAN+rVV10, if one atom had filled and empty levels close together. A molecule with a small gap was tried at other total moments. Other methods began from r²SCAN+rVV10's moments, and on a slab kept an open shell's total. The lowest state is given, and that search can miss a lower one. The values in HSE06-D3(BJ), rev-vdW-DF2 and RPBE are such single points on r²SCAN+rVV10's structures, and not those methods' own minima or saddles. RPBE has no dispersion term, so can put a state that dispersion binds, as it does a large adsorbed molecule, far too high. Short launches in RPBE start each run, seed its spins, and print the charges of r²SCAN+rVV10's orbitals, which they then hold still. Their energies and forces, of which VASP can warn, aren't used. HSE06's exact exchange is on VASP's coarser grid (PRECFOCK = Fast), which by an estimate puts about 1% of such cases off by 0.02 to 0.05 eV, or over 10% of a small value.", "search": "Paths were searched with the potential PET-MAD (PET-MAD-S 1.6, learned from r²SCAN without spin), with D3(BJ) added. From 1 choice of reacting atoms it relaxed 112 poses with the bonds half made, tried to climb from 16 of them to saddles, and drove the bonds from 10 other starts, and found 14 paths, repeats included. 3 of the lowest paths were then tried in DFT. The record gives one that runs downhill from the gas if there is one, and otherwise the lowest, preferring those without side reactions. Each saddle has a negative curvature in DFT, and was followed down on both sides. A lower path, or another reaction altogether, may exist. Any barrier between the gas and the path's start wasn't searched for in DFT. Beside those counts, a second search from 39 new starts, with another learned potential, offered DFT one further path. The path that is given came from it. Paths that begin after some other reaction were refused. The lowest product was also sought by a second search, from new starts.", "zero_point_terms": "They are harmonic, from the vibrations of 10 atoms at and around the reacting bonds, with all the others held. DFT's are from central differences of 0.03 Å, which soften the turning of an X–H, so that a free H₂'s or HF's reads up to about 200i cm⁻¹. "}, "known_errors": ["Where 17 saddles from the same search were set against experiments, mostly for small molecules on silicon and metals, r²SCAN+rVV10's energy from the gas was off by 0.38 eV on average (70% of their mean size), and too low in 16. Against seven measured activation energies of eliminations from silanes, halodisilanes and germanes in the gas, r²SCAN+rVV10 with zero-point terms was off by 0.18 eV on average (8%), and missed our mark on the changes between like reactions (0.28 eV off, or about 100% of their mean size). On those molecules ωB97M-V (7%) and CCSD(T) (5%) met our marks. The highest step of one atom's removal didn't predict the measured activation energies of eight whole etches of Si and SiO₂, and missed our mark. Three of those, all by halogens or their atoms, had a stage for which no path to a stable product was found, and the other five were off by 0.8 eV on average (about 80%). These checks, and any counts of repeated searches, are from calculations in our DFT code, another code. The quickest 26 of 28 steps that were searched afresh in both codes had the same sort of outcome, though in one a search found only a part of the path. Their r²SCAN+rVV10 barriers and other energies differed by a mean 0.018 eV (under 2%), and by at most 0.05 eV but for two reaction energies (0.13 and 0.28 eV), whose searches probably found different products. The other 2 weren't compared.", "In a random 44 steps with a whole barrier, a harder search from another seed moved that by a mean 0.04 eV (3%), and lowered no highest saddle by over 0.05 eV, but in two it found only a barrier 0.3 or 0.5 eV (5 or 48%) higher. Of eight with a partial or stray path, it lowered one by 1.05 eV (75% of those barriers' mean). Of 11 with no barrier, it gave a saddle in one. ", "Energies are electronic ones, extrapolated to no smearing, with no zero-point, thermal or entropy terms and no spin–orbit coupling. They hold for this slab and coverage, and the slab's size wasn't varied for this case.", "A surface that earlier steps prepared may not be in its lowest form. "], "doubts": ["In this step both of the molecule's halves form new bonds. A step in which one atom is taken and the rest escapes as a radical wasn't searched, and may be easier.", "This is one patch of 1.2 nm² of one glass, whose sites differ from each other and from other patches'. Its top has tetrahedra that share an edge, which may be unusually reactive."], "reacting_bonds": {"mechanism_searched": "The reacting Si atom gains F, and the N atom from which it parts gains NO.", "site_and_mechanism": "directly", "bonds_to_form": ["Si71–F100", "N70–N101"], "bonds_to_break": ["F100–N101", "Si71–N70"]}, "outcome": "Two saddles were found on the path. The step's largest rise is from the path's end to the products apart.", "values": [{"quantity": "barrier", "definition": "The energy of saddle 1 less that of the adsorbed complex. It's the path's largest rise from a minimum to a later saddle. The path itself starts 0.05 eV above the latter, and no barrier between those two was calculated. Each method takes its own largest such value, among the sound states that it calculated, so in HSE06-D3(BJ) it's from the adsorbed complex to saddle 2.", "eV": {"r²SCAN+rVV10": 0.42, "HSE06-D3(BJ)": 0.58, "rev-vdW-DF2": 0.46, "RPBE": 0.62}, "agreement": "The slab's 3 methods with dispersion span 0.16 eV, or 38% of r²SCAN+rVV10's value.", "zero_point_term_to_add_eV": {"r²SCAN+rVV10": 0.01}}, {"quantity": "saddle's energy from the gas", "definition": "The energy of saddle 1 less that of the reactants apart. It's negative where the saddle lies below the gas's level. Each method takes its own largest such value, among the sound states that it calculated, so in HSE06-D3(BJ) it's from the reactants apart to saddle 2.", "eV": {"r²SCAN+rVV10": -0.06, "HSE06-D3(BJ)": 0.29, "rev-vdW-DF2": 0.04, "RPBE": 0.72}, "agreement": "The slab's 3 methods with dispersion disagree on the sign, and span 0.35 eV. RPBE, without dispersion, has the opposite sign to r²SCAN+rVV10.", "zero_point_term_to_add_eV": {"r²SCAN+rVV10": 0.04}}, {"quantity": "reverse barrier", "definition": "The energy of saddle 1 less that of the path's end. It's the largest such rise on the way back from the path's end. Each method takes its own largest such value, among the sound states that it calculated, so in HSE06-D3(BJ) it's from the path's end to saddle 2.", "eV": {"r²SCAN+rVV10": 1.18, "HSE06-D3(BJ)": 1.56, "rev-vdW-DF2": 1.15, "RPBE": 1.45}, "agreement": "The slab's 3 methods with dispersion span 0.41 eV, or 35% of r²SCAN+rVV10's value.", "zero_point_term_to_add_eV": {"r²SCAN+rVV10": -0.01}}, {"quantity": "largest rise", "definition": "Each method's own largest rise from one state to a later one, between the reactants and the products, among the states that it calculated. In r²SCAN+rVV10 it's from the path's end to the products apart.", "eV": {"r²SCAN+rVV10": 0.45, "HSE06-D3(BJ)": 0.58, "rev-vdW-DF2": 0.46, "RPBE": 0.72}, "agreement": "The slab's 3 methods with dispersion span 0.13 eV, or 29% of r²SCAN+rVV10's value.", "zero_point_term_to_add_eV": {"r²SCAN+rVV10": -0.02}}, {"quantity": "adsorption energy", "definition": "The energy of the adsorbed complex less that of the reactants apart. It's negative where the gas binds, before it reacts. Only places near the reacting sites were searched.", "eV": {"r²SCAN+rVV10": -0.48, "HSE06-D3(BJ)": -0.29, "rev-vdW-DF2": -0.42, "RPBE": 0.1}, "agreement": "The slab's 3 methods with dispersion agree on the sign, and span 0.19 eV, or 40% of r²SCAN+rVV10's value. RPBE, without dispersion, has the opposite sign to r²SCAN+rVV10.", "zero_point_term_to_add_eV": {"r²SCAN+rVV10": 0.03}}, {"quantity": "reaction energy", "definition": "The energy of the products apart less that of the reactants apart. It's negative where the step releases energy. The surface after was relaxed from this path's end, and may not be in its lowest form.", "eV": {"r²SCAN+rVV10": -0.79, "HSE06-D3(BJ)": -0.81, "rev-vdW-DF2": -0.75, "RPBE": -0.83}, "agreement": "The slab's 3 methods with dispersion agree on the sign, and span 0.06 eV, or 8% of r²SCAN+rVV10's value. RPBE, without dispersion, has the same sign as r²SCAN+rVV10.", "zero_point_term_to_add_eV": {"r²SCAN+rVV10": 0.03}}, {"quantity": "reaction energy before anything leaves", "definition": "The energy of the path's end less that of the reactants apart.", "eV": {"r²SCAN+rVV10": -1.24, "HSE06-D3(BJ)": -1.27, "rev-vdW-DF2": -1.11, "RPBE": -0.72}, "agreement": "The slab's 3 methods with dispersion agree on the sign, and span 0.16 eV, or 13% of r²SCAN+rVV10's value. RPBE, without dispersion, has the same sign as r²SCAN+rVV10.", "zero_point_term_to_add_eV": {"r²SCAN+rVV10": 0.05}}, {"quantity": "desorption energy of what leaves", "definition": "The energy of the products apart less that of the path's end. It includes the surface's relaxation afterwards, and no barrier to it was searched for.", "eV": {"r²SCAN+rVV10": 0.45, "HSE06-D3(BJ)": 0.45, "rev-vdW-DF2": 0.37, "RPBE": -0.11}, "agreement": "The slab's 3 methods with dispersion agree on the sign, and span 0.08 eV, or 18% of r²SCAN+rVV10's value. RPBE, without dispersion, has the opposite sign to r²SCAN+rVV10.", "zero_point_term_to_add_eV": {"r²SCAN+rVV10": -0.02}}], "rate_constants": {"about": "log₁₀ of rates in s⁻¹ over one saddle at one site, by harmonic transition-state theory. Each takes its method's energies, and r²SCAN+rVV10's quantum vibrations of the atoms that the zero-point terms cover, with those under 50 cm⁻¹ raised to that. The spread is that of the methods with dispersion. It isn't the whole error, since tunnelling, other paths, anharmonic motion and the other atoms' entropy are left out. None is given where a barrier is too low for the theory, or from a molecule that the method binds by under 3kT. They haven't been checked against measurements, and aren't rates of growth or etching.", "tables": [{"of": "From the gas over saddle 1. It's for a free site and an ideal gas at 1 Torr, and holds while adsorbed molecules mostly desorb again. None is given where they would mostly fill the site. In HSE06-D3(BJ) another of the path's rises is larger, so there the step can be slower than this.", "rates": [{"celsius": 25, "log10_per_second": {"r²SCAN+rVV10": 0.6, "HSE06-D3(BJ)": -4.8, "rev-vdW-DF2": -1.1, "RPBE": -12.7}, "spread_in_decades": 5.4}, {"celsius": 250, "log10_per_second": {"r²SCAN+rVV10": 0.6, "HSE06-D3(BJ)": -2.5, "rev-vdW-DF2": -0.3, "RPBE": -6.9}, "spread_in_decades": 3.1}, {"celsius": 600, "log10_per_second": {"r²SCAN+rVV10": 0.8, "HSE06-D3(BJ)": -1.0, "rev-vdW-DF2": 0.3, "RPBE": -3.7}, "spread_in_decades": 1.8}]}, {"of": "From the adsorbed complex over saddle 1. The molecule can desorb instead, so this doesn't rank gases by how readily they react. In HSE06-D3(BJ) another of the path's rises is larger, so there the step can be slower than this.", "rates": [{"celsius": 25, "log10_per_second": {"r²SCAN+rVV10": 4.1, "HSE06-D3(BJ)": 1.9, "rev-vdW-DF2": 3.4, "RPBE": null}, "spread_in_decades": 2.2}, {"celsius": 250, "log10_per_second": {"r²SCAN+rVV10": 7.2, "HSE06-D3(BJ)": 5.9, "rev-vdW-DF2": 6.8, "RPBE": null}, "spread_in_decades": 1.3}, {"celsius": 600, "log10_per_second": {"r²SCAN+rVV10": 8.8, "HSE06-D3(BJ)": 8.1, "rev-vdW-DF2": 8.6, "RPBE": null}, "spread_in_decades": 0.7}]}, {"of": "Backwards from the path's end over saddle 1. The molecule can desorb instead, so this doesn't rank gases by how readily they react. In HSE06-D3(BJ) another of the path's rises is larger, so there the step can be slower than this.", "rates": [{"celsius": 25, "log10_per_second": {"r²SCAN+rVV10": -8.2, "HSE06-D3(BJ)": -14.0, "rev-vdW-DF2": -7.6, "RPBE": null}, "spread_in_decades": 6.4}, {"celsius": 250, "log10_per_second": {"r²SCAN+rVV10": 0.4, "HSE06-D3(BJ)": -2.9, "rev-vdW-DF2": 0.7, "RPBE": null}, "spread_in_decades": 3.6}, {"celsius": 600, "log10_per_second": {"r²SCAN+rVV10": 5.0, "HSE06-D3(BJ)": 3.0, "rev-vdW-DF2": 5.2, "RPBE": null}, "spread_in_decades": 2.2}]}]}, "notes": ["Where two minima follow each other on the path, the saddle between them wasn't located. They can differ in conformation or in bonding.", "A separate search over sites and conformers found no product of this equation alone that lies more than 0.05 eV below this path's."], "states": {"about": "All of these are r²SCAN+rVV10's, unless a key names another method. An atom's number is its place in the cell, and a bonded neighbour is any atom within about 1.3 times the sum of the covalent radii, which at a saddle can be a mere contact. Energies count from the surface before the step, with any arriving gas far away. An imaginary wavenumber is from DFT's curvature along a direction that the optimiser's model gave, so its size is roughly a lower limit. Stiff vibrations are the harmonic ones above 1300 cm⁻¹, of the atoms around the reacting bonds alone. A slab's gap and edges are those of the whole thin slab at its k-points, surface states and underside included, so they aren't the material's own. Where a molecule has no bound empty level, its LUMO is a state of its box. The dipole is the whole cell's, and is positive where its positive end is on top. Bader's charges are from VASP's smooth valence density, in basins that critic2 found, and in tests lay up to 0.23 e from those of our DFT code (about 6% of Si's, and 10% of H's). ", "in_order": [{"state": "the surface before the step", "is": "a minimum", "lengths_Å": {"Si71–N70": 1.67}, "bonded_neighbours_Å": {"N70": "Si71 1.67, Si69 1.72, Si60 1.77", "Si71": "F95 1.57, F98 1.58, F96 1.58, N70 1.67"}, "bader_charges_e": {"N70": -2.32, "Si71": 3.25}, "gap_eV": {"r²SCAN+rVV10": 4.21, "HSE06-D3(BJ)": 5.08}, "band_edges_from_the_vacuum_eV": {"r²SCAN+rVV10": {"highest_filled": -6.19, "lowest_empty": -1.97}, "HSE06-D3(BJ)": {"highest_filled": -6.86, "lowest_empty": -1.79}}, "dipole_e_Å": -0.58}, {"state": "the arriving gas", "is": "a molecule of NOF", "lengths_Å": {"F100–N101": 1.54}, "stiff_vibrations_per_cm": [1976], "bonded_neighbours_Å": {"F100": "N101 1.54", "N101": "O102 1.13, F100 1.54"}, "bader_charges_e": {"F100": -0.39, "N101": 0.9}, "homo_lumo_gap_eV": {"r²SCAN+rVV10": 4.02, "HSE06-D3(BJ)": 5.59}}, {"state": "the adsorbed complex", "is": "a minimum off the path, the lowest that was found with the gas whole, which may lie at another site", "energy_eV": -0.48, "lengths_Å": {"F100–N101": 1.62, "F100–Si71": 2.95, "N101–Si52": 3.06}, "stiff_vibrations_per_cm": [2010], "bonded_neighbours_Å": {"Si52": "N44 1.71, N67 1.74, N57 1.74, N34 1.77", "Si71": "F95 1.56, F98 1.58, F96 1.59, N70 1.68", "F100": "N101 1.62", "N101": "O102 1.12, F100 1.62"}, "bader_charges_e": {"Si52": 3.08, "Si71": 3.25, "F100": -0.46, "N101": 0.89, "sum over the atoms from the gas": -0.06}, "gap_eV": {"r²SCAN+rVV10": 1.2, "HSE06-D3(BJ)": 2.46}, "dipole_e_Å": -0.63}, {"state": "the path's start", "is": "a minimum", "energy_eV": -0.43, "lengths_Å": {"Si71–F100": 3.22, "N70–N101": 3.89, "F100–N101": 1.62, "Si71–N70": 1.67}}, {"state": "saddle 1", "is": "a saddle", "energy_eV": -0.06, "lengths_Å": {"Si71–F100": 2.21, "N70–N101": 2.94, "F100–N101": 1.77, "Si71–N70": 1.69}, "angles_deg": {"N101–F100–Si71": 100, "N70–Si71–F100": 82, "F100–N101–N70": 60, "Si71–N70–N101": 78}, "stiff_vibrations_per_cm": [2083], "bonded_neighbours_Å": {"N70": "Si71 1.69, Si69 1.70, Si60 1.74", "Si71": "F95 1.58, F98 1.59, F96 1.61, F100 2.21, N70 1.69", "F100": "Si71 2.21", "N101": "O102 1.11"}, "bader_charges_e": {"N70": -2.31, "Si71": 3.25, "F100": -0.57, "N101": 0.95}, "gap_eV": {"r²SCAN+rVV10": 1.21, "HSE06-D3(BJ)": 2.21}, "dipole_e_Å": -0.66}, {"state": "intermediate 1", "is": "a minimum", "energy_eV": -0.15, "lengths_Å": {"Si71–F100": 1.79, "N70–N101": 2.79, "F100–N101": 2.05, "Si71–N70": 1.74}}, {"state": "intermediate 2", "is": "a minimum", "energy_eV": -0.25, "lengths_Å": {"Si71–F100": 1.62, "N70–N101": 2.24, "F100–N101": 3.31, "Si71–N70": 1.96}}, {"state": "saddle 2", "is": "a saddle", "energy_eV": -0.09, "lengths_Å": {"Si71–F100": 1.58, "N70–N101": 2.05, "F100–N101": 3.42, "Si71–N70": 2.54}, "angles_deg": {"N101–F100–Si71": 76, "N70–Si71–F100": 77, "F100–N101–N70": 51, "Si71–N70–N101": 95}, "stiff_vibrations_per_cm": [1924], "bonded_neighbours_Å": {"N70": "Si69 1.70, Si60 1.73", "Si71": "F95 1.57, F100 1.58, F96 1.58, F98 1.58", "F100": "Si71 1.58", "N101": "O102 1.13"}, "bader_charges_e": {"N70": -1.88, "Si71": 3.29, "F100": -0.84, "N101": 0.71}, "gap_eV": {"r²SCAN+rVV10": 2.16, "HSE06-D3(BJ)": 3.23}, "dipole_e_Å": -0.75}, {"state": "the path's end", "is": "a minimum", "energy_eV": -1.24, "lengths_Å": {"Si71–F100": 1.57, "N70–N101": 1.37, "F100–N101": 3.15, "Si71–N70": 4.28}, "stiff_vibrations_per_cm": [1528], "bonded_neighbours_Å": {"N70": "N101 1.37, Si69 1.74, Si60 1.80", "Si71": "F95 1.56, F98 1.56, F96 1.57, F100 1.57", "F100": "Si71 1.57", "N101": "O102 1.22, N70 1.37"}, "bader_charges_e": {"N70": -1.43, "Si71": 3.3, "F100": -0.84, "N101": 0.4}, "gap_eV": {"r²SCAN+rVV10": 2.8, "HSE06-D3(BJ)": 4.16}, "dipole_e_Å": -0.79}, {"state": "the surface after the step", "is": "a minimum", "lengths_Å": {"N70–N101": 1.37}, "stiff_vibrations_per_cm": [1525], "bonded_neighbours_Å": {"N70": "N101 1.37, Si69 1.74, Si60 1.80", "N101": "O102 1.22, N70 1.37"}, "bader_charges_e": {"N70": -1.43, "N101": 0.4}, "gap_eV": {"r²SCAN+rVV10": 2.81, "HSE06-D3(BJ)": 4.19}, "band_edges_from_the_vacuum_eV": {"r²SCAN+rVV10": {"highest_filled": -6.36, "lowest_empty": -3.55}, "HSE06-D3(BJ)": {"highest_filled": -7.17, "lowest_empty": -2.98}}, "dipole_e_Å": -0.78}, {"state": "the leaving gas", "is": "a molecule of SiF₄", "lengths_Å": {"Si71–F100": 1.56}, "bonded_neighbours_Å": {"Si71": "F98 1.56, F96 1.56, F95 1.56, F100 1.56", "F100": "Si71 1.56"}, "bader_charges_e": {"Si71": 3.3, "F100": -0.82}, "homo_lumo_gap_eV": {"r²SCAN+rVV10": 10.5, "HSE06-D3(BJ)": 11.51}}]}, "structures": {"about": "Positions in Å of the reacting groups and the atoms that hold them, with the vacuum along +z. The minima and saddles are r²SCAN+rVV10's. The slab is periodic in its plane, so two bonded atoms may be printed a cell apart.", "the path's start": "Si60 4.49 10.63 12.25; Si69 2.20 9.28 12.90; N70 3.30 10.45 13.54; Si71 3.05 11.20 15.01; F95 3.28 10.26 16.26; F96 1.58 11.77 15.15; F98 4.01 12.45 15.19; F100 6.11 10.22 15.18; N101 5.78 8.95 16.12; O102 6.31 9.06 17.10", "saddle 1": "Si60 4.42 10.65 12.31; Si69 2.18 9.31 12.90; N70 3.17 10.55 13.51; Si71 3.00 11.27 15.03; F95 2.94 10.34 16.31; F96 1.47 11.78 15.00; F98 3.71 12.67 15.25; F100 5.13 10.71 15.18; N101 4.98 8.94 15.18; O102 5.81 8.53 15.79", "saddle 2": "Si60 4.37 10.66 12.31; Si69 2.21 9.29 12.98; N70 3.27 10.45 13.64; Si71 2.42 11.57 15.75; F95 2.59 10.08 16.20; F96 1.20 11.87 14.78; F98 1.94 12.27 17.08; F100 3.72 12.40 15.40; N101 4.52 9.16 14.62; O102 5.20 9.71 15.34", "the path's end": "Si60 4.55 10.64 12.21; Si69 2.17 9.29 12.91; N70 3.31 10.47 13.51; Si71 -0.08 10.58 16.12; F95 0.82 9.47 16.73; F96 -1.38 9.98 15.47; F98 -0.53 11.52 17.28; F100 0.67 11.48 15.07; N101 3.64 10.46 14.84; O102 4.76 10.88 15.06"}, "run_times": ["search for the lowest product with the learned potential PET-MAD and D3(BJ), 3 runs (97 to 102 atoms): 303 to 396 s each on 16 vCPUs (AMD EPYC, Intel Xeon).", "r²SCAN+rVV10 relaxation in VASP, with the learned potential PET-MAD choosing the steps, 2 runs (95 to 97 atoms): 328 to 342 s each on 16 vCPUs (AMD EPYC).", "r²SCAN+rVV10 single point in VASP, after a rough start in RPBE, 19 runs (95 to 102 atoms): 109 to 615 s each on 32 vCPUs (AMD EPYC, Intel Xeon).", "r²SCAN+rVV10 relaxation of a molecule in VASP, with the learned potential PET-MAD choosing the steps, 4 runs (2 to 5 atoms): 112 to 715 s each on 8 vCPUs (AMD EPYC).", "r²SCAN+rVV10 single point of a molecule in VASP, after a rough start in RPBE, 4 runs (2 to 5 atoms): 82 to 135 s each on 8 vCPUs (AMD EPYC).", "r²SCAN+rVV10 relaxation in VASP, with the learned potential PET-MAD choosing the steps, 11 runs (97 to 102 atoms): 210 to 608 s each on 32 vCPUs (AMD EPYC, Intel Xeon).", "relaxations with the learned potential PET-MAD and D3(BJ) (99 atoms): 523 s on 8 vCPUs (AMD EPYC).", "search for the step's paths with the learned potential PET-MAD and D3(BJ) (102 atoms): 2,993 s on 16 vCPUs (Intel Xeon).", "starts for a second search with the learned potential PET-MAD and D3(BJ) (102 atoms): 399 s on 8 vCPUs (AMD EPYC).", "searches for saddles and their ends with a learned potential, and not DFT (102 atoms): 83 s on one shared H100.", "single points on a second search's paths with the learned potential PET-MAD and D3(BJ) (102 atoms): 135 s on 4 vCPUs (AMD EPYC).", "r²SCAN+rVV10 search for saddles and their ends in VASP, with the learned potential PET-MAD choosing the steps (102 atoms): 7,816 s on 32 vCPUs (AMD EPYC).", "first guesses at the step's saddles with the learned potential PET-MAD and D3(BJ) (102 atoms): 432 s on 16 vCPUs (AMD EPYC).", "relaxations with a learned potential, and not DFT (97 atoms): 27 s on one shared H100.", "checks of the proposed structures with the learned potential PET-MAD and D3(BJ) (102 atoms): 71 s on 8 vCPUs (Intel Xeon).", "rev-vdW-DF2 single point of a molecule in VASP, after a rough start in RPBE, 2 runs (3 to 5 atoms): 32 to 81 s each on 8 vCPUs (AMD EPYC).", "RPBE single point of a molecule in VASP, after a rough start in RPBE, 2 runs (3 to 5 atoms): 15 to 50 s each on 8 vCPUs (AMD EPYC).", "HSE06-D3(BJ) single point of a molecule in VASP, after a rough start in RPBE, 2 runs (3 to 5 atoms): 27 s each on 8 vCPUs (AMD EPYC).", "rev-vdW-DF2 single point in VASP, after a rough start in RPBE, 6 runs (97 to 102 atoms): 122 to 345 s each on 16 vCPUs (AMD EPYC, Intel Xeon).", "RPBE single point in VASP, after a rough start in RPBE, 6 runs (97 to 102 atoms): 106 to 363 s each on 16 vCPUs (AMD EPYC, Intel Xeon).", "HSE06-D3(BJ) single point in VASP, after a rough start in RPBE, 6 runs (97 to 102 atoms): 199 to 1,084 s each on 32 vCPUs (AMD EPYC).", "r²SCAN+rVV10 force constants by finite differences in VASP, 6 runs (97 to 102 atoms): 2,001 to 3,803 s each on 32 vCPUs (AMD EPYC).", "r²SCAN+rVV10 force constants by finite differences in VASP, 2 runs (3 to 5 atoms): 434 to 644 s each on 8 vCPUs (AMD EPYC)."]}